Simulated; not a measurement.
{"series": "decomposition of an adsorbed fragment, as the crystal changes (reaction: SiH₃* → SiH₂* + H*; face: (10-10); cover of the other sites: none; site: two bonded surface atoms; group's atom: the anion; other atom's group: H)", "what_changes": "the crystal", "about": "These values are gathered from the members' own records, and the series may have further members that aren't given here. A pair of members is compared in the methods that have both. The methods disagree on it if two put it in opposite orders, each by more than any stated margin, and it's otherwise too close to tell if one is within that margin. Signs are counted likewise. A percentage is null where the mean size is within the margin. Agreement between methods doesn't show that they're right.", "quantities": [{"quantity": "the barrier from the lowest earlier minimum on the surface to the saddle, in eV", "methods_and_checks": ["Plane-wave PAW DFT on slabs in the DFT code, with no zero-point terms. A learned potential proposed the structures, r²SCAN+rVV10 converged them, and any other method is a single point on those. This sort of step missed our check against measurements. Against a barrier that we estimated from the measured lifetime of SiH₃ on Si(001) and an assumed prefactor, with zero-point terms added and the lowest of our mechanisms, r²SCAN+rVV10 was 0.34 eV too low (36% of its size). On the same structures the error was 0.34 eV (37%) in HSE06-D3(BJ), 0.53 eV (56%) in rev-vdW-DF2, 0.40 eV (43%) in RPBE. RPBE has no dispersion term, so can put a state that dispersion binds, as it does a large adsorbed molecule, far too high. The methods' agreement is therefore also counted without it."], "members": [{"member": "GaN, at two bonded surface atoms (Ga–H and N–SiH₃)", "r²SCAN+rVV10": 1.35, "HSE06-D3(BJ)": 1.36, "rev-vdW-DF2": 1.21, "RPBE": 1.18, "ωB97M-V": 1.42}, {"member": "InN, at two bonded surface atoms (In–H and N–SiH₃)", "note": "Its own record lists a doubt.", "r²SCAN+rVV10": 1.22, "HSE06-D3(BJ)": 1.23, "rev-vdW-DF2": 1.1, "RPBE": 1.12}], "agreement": {"margin": 0.03, "all methods but RPBE": {"on_each_member's_sign": {"agree": 2, "disagree": 0}, "on_each_pair's_order": {"agree": 1, "disagree": 0}}, "all methods": {"on_each_member's_sign": {"agree": 2, "disagree": 0}, "on_each_pair's_order": {"agree": 1, "disagree": 0}}, "HSE06-D3(BJ) against r²SCAN+rVV10": {"on_each_member's_sign": {"agree": 2, "disagree": 0}, "on_each_pair's_order": {"agree": 1, "disagree": 0}, "mean_difference": 0.01, "mean_absolute_difference_as_percent_of_the_mean_size": 0.8, "mean_absolute_difference_in_changes_between_members_as_percent_of_their_mean_size": 0.0}, "rev-vdW-DF2 against r²SCAN+rVV10": {"on_each_member's_sign": {"agree": 2, "disagree": 0}, "on_each_pair's_order": {"agree": 1, "disagree": 0}, "mean_difference": -0.13, "mean_absolute_difference_as_percent_of_the_mean_size": 10.1, "mean_absolute_difference_in_changes_between_members_as_percent_of_their_mean_size": 15.4}, "RPBE against r²SCAN+rVV10": {"on_each_member's_sign": {"agree": 2, "disagree": 0}, "on_each_pair's_order": {"agree": 1, "disagree": 0}, "mean_difference": -0.135, "mean_absolute_difference_as_percent_of_the_mean_size": 10.5, "mean_absolute_difference_in_changes_between_members_as_percent_of_their_mean_size": 53.8}}}, {"quantity": "the largest rise on the whole way from the reactants to the products, any desorption included, in eV", "methods_and_checks": ["Plane-wave PAW DFT on slabs in the DFT code, with no zero-point terms. A learned potential proposed the structures, r²SCAN+rVV10 converged them, and any other method is a single point on those. This sort of step missed our check against measurements. Against a barrier that we estimated from the measured lifetime of SiH₃ on Si(001) and an assumed prefactor, with zero-point terms added and the lowest of our mechanisms, r²SCAN+rVV10 was 0.34 eV too low (36% of its size). On the same structures the error was 0.34 eV (37%) in HSE06-D3(BJ), 0.53 eV (56%) in rev-vdW-DF2, 0.40 eV (43%) in RPBE. RPBE has no dispersion term, so can put a state that dispersion binds, as it does a large adsorbed molecule, far too high. The methods' agreement is therefore also counted without it."], "members": [{"member": "GaN, at two bonded surface atoms (Ga–H and N–SiH₃)", "r²SCAN+rVV10": 1.35, "HSE06-D3(BJ)": 1.36, "rev-vdW-DF2": 1.21, "RPBE": 1.18, "ωB97M-V": 1.42}, {"member": "InN, at two bonded surface atoms (In–H and N–SiH₃)", "note": "Its own record lists a doubt.", "r²SCAN+rVV10": 1.22, "HSE06-D3(BJ)": 1.23, "rev-vdW-DF2": 1.1, "RPBE": 1.12}], "agreement": {"margin": 0.03, "all methods but RPBE": {"on_each_member's_sign": {"agree": 2, "disagree": 0}, "on_each_pair's_order": {"agree": 1, "disagree": 0}}, "all methods": {"on_each_member's_sign": {"agree": 2, "disagree": 0}, "on_each_pair's_order": {"agree": 1, "disagree": 0}}, "HSE06-D3(BJ) against r²SCAN+rVV10": {"on_each_member's_sign": {"agree": 2, "disagree": 0}, "on_each_pair's_order": {"agree": 1, "disagree": 0}, "mean_difference": 0.01, "mean_absolute_difference_as_percent_of_the_mean_size": 0.8, "mean_absolute_difference_in_changes_between_members_as_percent_of_their_mean_size": 0.0}, "rev-vdW-DF2 against r²SCAN+rVV10": {"on_each_member's_sign": {"agree": 2, "disagree": 0}, "on_each_pair's_order": {"agree": 1, "disagree": 0}, "mean_difference": -0.13, "mean_absolute_difference_as_percent_of_the_mean_size": 10.1, "mean_absolute_difference_in_changes_between_members_as_percent_of_their_mean_size": 15.4}, "RPBE against r²SCAN+rVV10": {"on_each_member's_sign": {"agree": 2, "disagree": 0}, "on_each_pair's_order": {"agree": 1, "disagree": 0}, "mean_difference": -0.135, "mean_absolute_difference_as_percent_of_the_mean_size": 10.5, "mean_absolute_difference_in_changes_between_members_as_percent_of_their_mean_size": 53.8}}}, {"quantity": "the reaction energy, in eV", "methods_and_checks": ["Plane-wave PAW DFT on slabs in the DFT code, with no zero-point terms. A learned potential proposed the structures, r²SCAN+rVV10 converged them, and any other method is a single point on those. This sort of step missed our check against measurements. Against a barrier that we estimated from the measured lifetime of SiH₃ on Si(001) and an assumed prefactor, with zero-point terms added and the lowest of our mechanisms, r²SCAN+rVV10 was 0.34 eV too low (36% of its size). On the same structures the error was 0.34 eV (37%) in HSE06-D3(BJ), 0.53 eV (56%) in rev-vdW-DF2, 0.40 eV (43%) in RPBE. RPBE has no dispersion term, so can put a state that dispersion binds, as it does a large adsorbed molecule, far too high. The methods' agreement is therefore also counted without it."], "members": [{"member": "GaN, at two bonded surface atoms (Ga–H and N–SiH₃)", "r²SCAN+rVV10": -0.46, "HSE06-D3(BJ)": -0.55, "rev-vdW-DF2": -0.51, "RPBE": -0.56, "ωB97M-V": -0.49}, {"member": "InN, at two bonded surface atoms (In–H and N–SiH₃)", "note": "Its own record lists a doubt. The program warned of one of its states in HSE06-D3(BJ).", "r²SCAN+rVV10": -0.81, "HSE06-D3(BJ)": -0.67, "rev-vdW-DF2": -1.06, "RPBE": -1.02}], "agreement": {"margin": 0.03, "all methods but RPBE": {"on_each_member's_sign": {"agree": 2, "disagree": 0}, "on_each_pair's_order": {"agree": 1, "disagree": 0}}, "all methods": {"on_each_member's_sign": {"agree": 2, "disagree": 0}, "on_each_pair's_order": {"agree": 1, "disagree": 0}}, "HSE06-D3(BJ) against r²SCAN+rVV10": {"on_each_member's_sign": {"agree": 2, "disagree": 0}, "on_each_pair's_order": {"agree": 1, "disagree": 0}, "mean_difference": 0.025, "mean_absolute_difference_as_percent_of_the_mean_size": 18.1, "mean_absolute_difference_in_changes_between_members_as_percent_of_their_mean_size": 65.7}, "rev-vdW-DF2 against r²SCAN+rVV10": {"on_each_member's_sign": {"agree": 2, "disagree": 0}, "on_each_pair's_order": {"agree": 1, "disagree": 0}, "mean_difference": -0.15, "mean_absolute_difference_as_percent_of_the_mean_size": 23.6, "mean_absolute_difference_in_changes_between_members_as_percent_of_their_mean_size": 57.1}, "RPBE against r²SCAN+rVV10": {"on_each_member's_sign": {"agree": 2, "disagree": 0}, "on_each_pair's_order": {"agree": 1, "disagree": 0}, "mean_difference": -0.155, "mean_absolute_difference_as_percent_of_the_mean_size": 24.4, "mean_absolute_difference_in_changes_between_members_as_percent_of_their_mean_size": 31.4}}}]}